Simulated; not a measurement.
{"material": "amorphous As₃₀Si₂₄Te₂₆Se₂₀", "nominal_atomic_percent": {"As": 30.0, "Se": 20.0, "Si": 24.0, "Te": 26.0}, "how_its_cells_were_made": "A learned potential (a NEP) cooled 6 melts of about 100 atoms (starting temperature 1200 K) at 0.7 K/ps, under 0.3 GPa, and another, PET-MAD, annealed them. VASP, in r²SCAN+rVV10 without spin, then relaxed each glass's atoms and volume at 0 K. The melts were cooled under a load, which was chosen to bring six trial glasses near their measured densities. So fast a quench leaves more disorder than a real glass has, and the composition may really crystallise or unmix.", "cell": "Number 2 of 6. One cell's values scatter about the glass's.", "atoms_in_the_cell": {"As": 30, "Se": 20, "Si": 24, "Te": 26}, "structure": {"method": "A learned potential's quench, last relaxed in r²SCAN+rVV10 by our DFT code.", "cubic_cell_side_angstrom": 14.501, "positions_angstrom": {"As": [[3.06, 12.31, 13.73], [0.65, 1.13, 12.52], [12.49, 11.27, 3.96], [8.47, 9.19, 7.07], [0.67, 5.27, 10.04], [2.62, 13.87, 1.07], [6.24, 8.43, 3.95], [12.75, 8.42, 6.81], [13.96, 9.68, 2.66], [0.13, 13.96, 7.06], [9.03, 9.53, 12.58], [14.09, 11.71, 1.21], [11.21, 9.85, 5.46], [2.98, 12.81, 5.14], [6.02, 0.47, 9.73], [1.38, 9.77, 4.26], [10.18, 8.6, 3.6], [8.01, 0.51, 6.31], [8.67, 10.36, 2.66], [14.2, 11.55, 7.54], [4.01, 3.38, 9.54], [10.3, 7.3, 9.53], [3.2, 8.66, 12.44], [1.05, 5.3, 12.51], [4.86, 8.64, 14.16], [2.16, 3.1, 12.53], [7.3, 5.21, 9.43], [9.57, 9.62, 10.15], [0.64, 8.2, 5.99], [0.73, 13.7, 4.62]], "Se": [[9.02, 13.12, 11.6], [12.57, 4.59, 10.15], [14.32, 6.15, 2.59], [7.71, 3.13, 3.16], [8.95, 12.12, 4.29], [3.91, 0.3, 6.19], [4.37, 10.84, 2.42], [11.4, 1.31, 11.34], [8.5, 5.79, 5.52], [5.79, 11.79, 6.4], [11.04, 13.08, 8.12], [12.2, 7.11, 12.89], [12.1, 2.25, 7.57], [6.62, 12.22, 14.22], [3.15, 4.89, 1.41], [9.55, 4.44, 12.36], [6.61, 6.71, 2.33], [6.29, 11.3, 10.38], [11.91, 10.2, 10.52], [12.77, 3.81, 14.0]], "Si": [[2.61, 2.9, 0.36], [8.04, 11.4, 6.25], [3.95, 13.03, 2.9], [0.02, 11.49, 5.17], [5.97, 13.96, 5.6], [14.48, 6.21, 4.89], [1.05, 11.04, 13.93], [12.24, 7.95, 10.75], [4.72, 10.9, 0.15], [8.35, 8.01, 5.02], [9.85, 3.02, 2.32], [5.97, 3.87, 10.9], [8.79, 6.16, 11.03], [7.09, 1.82, 8.05], [12.28, 0.05, 6.84], [3.2, 6.29, 12.03], [12.87, 1.7, 13.06], [8.74, 13.16, 7.66], [7.59, 13.13, 9.79], [1.33, 4.43, 2.73], [12.76, 2.24, 9.77], [8.21, 5.36, 3.3], [11.73, 4.95, 12.34], [7.59, 11.42, 12.3]], "Te": [[12.07, 0.13, 0.37], [10.27, 5.45, 1.83], [8.98, 3.33, 8.7], [11.64, 0.09, 4.39], [5.25, 3.33, 7.19], [0.7, 2.16, 1.84], [1.65, 4.33, 5.23], [12.16, 10.43, 14.48], [2.36, 12.43, 10.44], [3.49, 6.0, 9.48], [9.56, 1.25, 0.55], [11.79, 2.83, 3.88], [6.04, 8.6, 7.91], [7.2, 7.7, 12.31], [5.15, 4.99, 13.04], [0.49, 1.14, 9.89], [12.35, 5.91, 6.17], [0.07, 7.8, 9.76], [4.34, 1.08, 0.1], [10.06, 11.88, 0.96], [2.11, 10.79, 8.27], [4.84, 7.21, 5.83], [1.03, 8.56, 14.05], [14.48, 11.94, 11.8], [6.07, 14.35, 3.11], [6.99, 1.73, 11.79]]}}, "density": {"method": "The volume that VASP's r²SCAN+rVV10 gave after the learned potential's quench.", "known_error": "It was about 4% under the measured density in 32 chalcogenide glasses and films.", "g_per_cm3": 4.26}, "thermal_conductivity": {"method": "Calculated by the harmonic theory of Allen and Feldman, in r²SCAN+rVV10 without spin, by our plane-wave PAW DFT code. That relaxed the cell's atoms again at its volume, to 0.003 eV/Å, and found its force constants by perturbation theory, at 300 eV and Γ. They were interpolated to 4×4×4 wavevectors, with the long-ranged forces of the Born charges. A mode's diffusivity sums its couplings to the others by the heat flux, and we gave that sum's delta function a Gaussian's standard deviation of 0.46 meV, which is four spacings of the lower half of the modes. The modes have Bose–Einstein statistics, and the structure is frozen at every temperature. Anharmonicity, the long free paths of sound waves, any electrons' heat and a film's interfaces are left out.", "known_error": "It usually reads low, and it failed its check on changes. For about 35 chalcogenide glasses and films at room temperature, it gave a median of about 0.75 of the measured value, and 0.6 to 1.15 for eight in ten. Most bulk selenides read about 0.7, as did Ge₂Sb₂Te₅, the best-measured film, while one laboratory's films and two Te-rich glasses mostly read high. It followed the changes among bulk Ge–Ga–Se glasses, but among like tellurides it did worse than assuming none. Other temperatures are unchecked, and many such glasses soften or crystallise below 600 K.", "at_300_k_w_per_m_k": 0.136, "along_x_y_and_z_at_300_k_w_per_m_k": [0.137, 0.151, 0.119], "by_temperature_w_per_m_k": {"100 K": 0.121, "150 K": 0.129, "200 K": 0.132, "250 K": 0.134, "300 K": 0.136, "400 K": 0.137, "500 K": 0.138, "600 K": 0.138}}, "dielectric_response": {"method": "Perturbation theory in r²SCAN+rVV10 by our DFT code, on one shifted k-point, with the ions' part from the harmonic modes at Γ. One soft mode can dominate that part in a cell.", "known_error": "These weren't checked against measurements, and defect levels in a quenched cell's gap can inflate them. In 99 chalcogenide cells the electronic constant was a median 6% above that of a method in VASP, and the static one 9%. In this cell, the program warned that the k-points may be too few for this response.", "electronic_dielectric_constant": 9.07, "static_dielectric_constant": 11.6, "mean_born_charges_e": {"As": -0.09, "Se": -1.44, "Si": 1.96, "Te": -0.6}}, "run_times": ["r²SCAN+rVV10 relaxation, perturbation theory with a field and Allen–Feldman sums in our DFT code (100 atoms): 954 s on 16 vCPUs (AMD EPYC)."]}